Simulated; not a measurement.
{"material": "amorphous La₀.₉Al₀.₁O₁.₅ on GaN", "family": "amorphous insulators on GaN and silicon carbide", "design": {"channel": "GaN", "host": "La", "guest": "Al", "share": 0.1, "nitrogen": 0}, "what": "one cell of amorphous La₀.₉Al₀.₁O₁.₅", "formula": "Al4La34O57", "method": "Quenched from the melt with the learned potential PET-MAD, which also gave the vibrations, and relaxed with its cell in r²SCAN (our DFT code). The gap with vibrations is from one snapshot, so its difference from the gap at rest is noisy. A gap is at Γ. It passes over one filled level for every 20 anions, and up to as many empty ones that are spread over fewer than ten atoms. The optical permittivity is from r²SCAN in VASP.", "check_against_measurements": {"summary": "Barriers for holes were compared with 18 photoemission values from three groups, mostly of simple oxides on GaN. A change of insulator within one group's values was 0.63 eV off, against 1.03 eV for predicting no change, but among the metal oxides alone it was hardly better than predicting no change. Barriers for electrons failed the same check (1.6 eV off, no better than no change), and oxynitrides, the interface's own dipole and the other properties are unchecked.", "properties": {"barrier for holes": {"bar": "missed, with an error in a change of 0.63 eV, where 0.5 was allowed and predicting no change gives 1.03", "least_change_taken_as_resolved": "0.65 eV"}}, "failed": {"barrier for electrons": "an error in a change of 1.63 eV, against a bar of 0.50 and 1.60 for predicting no change"}}, "known_limit": "Against 12 measured cases on GaN and SiC, ten of this method's conduction edges were within about 0.8 eV, as often high as low. MgO's was about 3 eV too low, and that of an oxide of Al and Ti 1.5 eV too high. So a change in the barrier for electrons between insulators was no better than predicting none.", "caveats": ["By our own rule, a cell is partly crystallised if its cations' strongest Bragg peak is over half a perfect crystal's. Glassy ones have 0.15 to 0.4 of it, and some lie between.", "The hybrid's gaps of these glasses can miss those of real films by about 2 eV either way. Silica's is 9.9 eV against a measured 8.9 (Afanas'ev and Stesmans, 2000), and MgO's barriers on GaN are 2.3 eV for holes and 0.1 for electrons, against a measured 1.2 and 2.8 (Supardan and colleagues, 2019)."], "quench_ps": 14.4, "partly_crystallised": false, "density_g_cm3": 5.778, "optical_permittivity_zz": 4.044, "gap_ev": {"r2scan": 3.822, "hse06": 4.806, "dielectric_dependent_pbe0": 5.519, "dielectric_dependent_pbe0_with_vibrations": 5.354}, "cations": {"Al": {"anions_around": 4.0, "median_bond_angstrom": 1.768}, "La": {"anions_around": 6.029, "median_bond_angstrom": 2.446}}, "largest_force_left_ev_angstrom": 0.037, "structure_from_learned_potential": {"lattice_angstrom": [[11.779, 0.0, 0.0], [0.0, 11.779, 0.0], [0.0, 0.0, 11.779]], "sites_fractional": [["O", 0.514, 0.423, 0.0569], ["La", 0.1421, 0.3104, 0.038], ["O", 0.3482, 0.3509, 0.5904], ["O", 0.1031, 0.6167, 0.8527], ["La", 0.9827, 0.5243, 0.2491], ["O", 0.0588, 0.4889, 0.0731], ["O", 0.9684, 0.8097, 0.658], ["O", 0.2076, 0.8667, 0.9659], ["O", 0.3574, 0.1055, 0.5489], ["O", 0.8125, 0.0448, 0.9911], ["O", 0.7568, 0.7841, 0.3093], ["O", 0.8076, 0.4627, 0.3236], ["O", 0.2779, 0.4472, 0.9592], ["La", 0.8175, 0.2466, 0.9261], ["La", 0.0932, 0.9388, 0.122], ["La", 0.9733, 0.6064, 0.6083], ["O", 0.2275, 0.2245, 0.748], ["La", 0.3869, 0.4613, 0.2111], ["O", 0.529, 0.7356, 0.3675], ["O", 0.7923, 0.2758, 0.1123], ["La", 0.4239, 0.6639, 0.5206], ["La", 0.2521, 0.9431, 0.4588], ["La", 0.1939, 0.6304, 0.0419], ["La", 0.1013, 0.806, 0.8075], ["O", 0.56, 0.8322, 0.5947], ["La", 0.7516, 0.7909, 0.6852], ["O", 0.2764, 0.7558, 0.4027], ["O", 0.8906, 0.4291, 0.6211], ["O", 0.7889, 0.9693, 0.7743], ["O", 0.3743, 0.5082, 0.4174], ["La", 0.4703, 0.2827, 0.925], ["Al", 0.4586, 0.1097, 0.4384], ["O", 0.3821, 0.6438, 0.0926], ["La", 0.6897, 0.4641, 0.7155], ["O", 0.9161, 0.9172, 0.2081], ["O", 0.8498, 0.5952, 0.1088], ["La", 0.5152, 0.3699, 0.4744], ["La", 0.6289, 0.9088, 0.4227], ["O", 0.5276, 0.1504, 0.0608], ["O", 0.5963, 0.0995, 0.4888], ["O", 0.0205, 0.1405, 0.1405], ["O", 0.6427, 0.1979, 0.8381], ["La", 0.9265, 0.8294, 0.3965], ["La", 0.9202, 0.5442, 0.9264], ["O", 0.1341, 0.4746, 0.6281], ["O", 0.7993, 0.9374, 0.5292], ["La", 0.2426, 0.0549, 0.8538], ["La", 0.6968, 0.4466, 0.1395], ["La", 0.199, 0.4233, 0.4481], ["O", 0.4374, 0.2286, 0.3524], ["O", 0.2344, 0.9164, 0.688], ["La", 0.4779, 0.7877, 0.1922], ["O", 0.8184, 0.6864, 0.5155], ["Al", 0.8884, 0.9632, 0.8893], ["La", 0.5194, 0.6026, 0.9485], ["O", 0.0195, 0.0165, 0.8325], ["La", 0.4299, 0.8507, 0.7456], ["O", 0.6156, 0.6604, 0.1161], ["La", 0.6894, 0.6102, 0.3861], ["La", 0.8252, 0.0985, 0.1909], ["O", 0.9233, 0.8279, 0.9444], ["O", 0.2886, 0.1776, 0.0014], ["La", 0.9686, 0.008, 0.6238], ["O", 0.9901, 0.3433, 0.8851], ["La", 0.691, 0.1264, 0.6582], ["La", 0.2907, 0.4837, 0.7624], ["Al", 0.1728, 0.6855, 0.3235], ["La", 0.6033, 0.0062, 0.9532], ["La", 0.371, 0.1352, 0.187], ["O", 0.8899, 0.1546, 0.3646], ["O", 0.2159, 0.0223, 0.2609], ["O", 0.5724, 0.7924, 0.8723], ["O", 0.6162, 0.911, 0.1319], ["La", 0.0848, 0.169, 0.3301], ["O", 0.4399, 0.9854, 0.3557], ["O", 0.3583, 0.6622, 0.7224], ["La", 0.8441, 0.3195, 0.4576], ["O", 0.1521, 0.2302, 0.5252], ["O", 0.4381, 0.0249, 0.8388], ["O", 0.5884, 0.5504, 0.5536], ["O", 0.1168, 0.7563, 0.2036], ["Al", 0.2792, 0.2198, 0.6065], ["O", 0.6758, 0.314, 0.5845], ["O", 0.7476, 0.4362, 0.9194], ["O", 0.0253, 0.3674, 0.366], ["O", 0.0629, 0.977, 0.4504], ["La", 0.7808, 0.7858, 0.1087], ["O", 0.8199, 0.6182, 0.7587], ["O", 0.2455, 0.2978, 0.2158], ["La", 0.0342, 0.3076, 0.6974], ["O", 0.052, 0.6526, 0.4113], ["O", 0.5003, 0.4546, 0.8086], ["O", 0.8819, 0.1849, 0.6457], ["O", 0.5682, 0.454, 0.2975], ["O", 0.2037, 0.5527, 0.2609]]}, "structure_after_r2scan": {"lattice_angstrom": [[11.95, -0.072, 0.252], [-0.072, 12.045, 0.05], [0.252, 0.05, 11.472]], "sites_fractional": [["O", 0.5154, 0.4204, 0.0528], ["La", 0.1451, 0.3075, 0.037], ["O", 0.346, 0.3493, 0.5894], ["O", 0.0936, 0.6324, 0.8558], ["La", 0.981, 0.5253, 0.2512], ["O", 0.0612, 0.4867, 0.0722], ["O", 0.965, 0.815, 0.6472], ["O", 0.2031, 0.8916, 0.9513], ["O", 0.3475, 0.1044, 0.5682], ["O", 0.8151, 0.0533, 0.9915], ["O", 0.7549, 0.7857, 0.3106], ["O", 0.8041, 0.462, 0.3255], ["O", 0.2777, 0.4432, 0.9572], ["La", 0.8165, 0.2487, 0.9241], ["La", 0.1021, 0.9412, 0.1249], ["La", 0.9725, 0.6108, 0.6079], ["O", 0.2205, 0.2338, 0.7548], ["La", 0.388, 0.466, 0.2048], ["O", 0.5262, 0.7315, 0.3681], ["O", 0.7881, 0.274, 0.1166], ["La", 0.4212, 0.6621, 0.5224], ["La", 0.2498, 0.9344, 0.4685], ["La", 0.1966, 0.6252, 0.033], ["La", 0.0905, 0.8187, 0.8027], ["O", 0.5578, 0.822, 0.5969], ["La", 0.7474, 0.7913, 0.695], ["O", 0.2714, 0.7504, 0.4084], ["O", 0.8904, 0.4337, 0.624], ["O", 0.7821, 0.9745, 0.7756], ["O", 0.3742, 0.5109, 0.4195], ["La", 0.4751, 0.2799, 0.9249], ["Al", 0.4518, 0.1058, 0.4536], ["O", 0.3852, 0.6422, 0.0767], ["La", 0.6947, 0.4647, 0.7101], ["O", 0.9202, 0.9175, 0.2056], ["O", 0.8526, 0.5976, 0.1086], ["La", 0.5144, 0.3714, 0.473], ["La", 0.6208, 0.9069, 0.4226], ["O", 0.5242, 0.1438, 0.0624], ["O", 0.5878, 0.0924, 0.4971], ["O", 0.027, 0.1429, 0.1431], ["O", 0.6423, 0.1977, 0.8398], ["La", 0.9205, 0.829, 0.3999], ["La", 0.9234, 0.5394, 0.9247], ["O", 0.1366, 0.48, 0.6255], ["O", 0.7891, 0.9363, 0.5256], ["La", 0.2577, 0.0576, 0.8429], ["La", 0.6968, 0.4467, 0.137], ["La", 0.2008, 0.4219, 0.4405], ["O", 0.435, 0.2232, 0.3664], ["O", 0.2477, 0.895, 0.6805], ["La", 0.4833, 0.7763, 0.1837], ["O", 0.8157, 0.6807, 0.5179], ["Al", 0.8856, 0.972, 0.8847], ["La", 0.5221, 0.5976, 0.9321], ["O", 0.0142, 0.0184, 0.8144], ["La", 0.4325, 0.8403, 0.7566], ["O", 0.6173, 0.6563, 0.1125], ["La", 0.689, 0.6124, 0.386], ["La", 0.8388, 0.1005, 0.1944], ["O", 0.9133, 0.8381, 0.9375], ["O", 0.2895, 0.1744, 0.9991], ["La", 0.9515, 0.0174, 0.6139], ["O", 0.992, 0.343, 0.8878], ["La", 0.6861, 0.1293, 0.6575], ["La", 0.2993, 0.473, 0.7582], ["Al", 0.1731, 0.6875, 0.3207], ["La", 0.6085, 0.0077, 0.9545], ["La", 0.3712, 0.1391, 0.1939], ["O", 0.8961, 0.152, 0.378], ["O", 0.2188, 0.0263, 0.2586], ["O", 0.5858, 0.7891, 0.8648], ["O", 0.6188, 0.9048, 0.1305], ["La", 0.0888, 0.1662, 0.3365], ["O", 0.4316, 0.9847, 0.3708], ["O", 0.3791, 0.6488, 0.7665], ["La", 0.8457, 0.3213, 0.4578], ["O", 0.1509, 0.2319, 0.5274], ["O", 0.4483, 0.0174, 0.8371], ["O", 0.5821, 0.5499, 0.5541], ["O", 0.1352, 0.7581, 0.1928], ["Al", 0.2735, 0.2234, 0.6087], ["O", 0.6736, 0.3154, 0.5794], ["O", 0.7488, 0.432, 0.9165], ["O", 0.0254, 0.369, 0.3662], ["O", 0.0641, 0.9776, 0.4494], ["La", 0.7835, 0.7859, 0.1048], ["O", 0.8169, 0.6213, 0.764], ["O", 0.2519, 0.3042, 0.2194], ["La", 0.0331, 0.3122, 0.6944], ["O", 0.0441, 0.6599, 0.4035], ["O", 0.5038, 0.4411, 0.8008], ["O", 0.8761, 0.1941, 0.6545], ["O", 0.5648, 0.4552, 0.2937], ["O", 0.2033, 0.5552, 0.2617]]}, "run_times": ["r²SCAN and HSE06 on the channel's crystal in our DFT code (4 atoms): 11 s on 16 vCPUs (Intel Xeon).", "melt, quench and vibrations of the glass with PET-MAD, 6 runs (95 atoms): 807 to 944 s each on 4 vCPUs (Intel Xeon).", "r²SCAN relaxation of the glass in our DFT code, 6 runs (95 atoms): 131 to 1,472 s each on 16 vCPUs (AMD EPYC, Intel Xeon).", "levels of the glass in our DFT code, once with HSE06 and twice with dielectric-dependent PBE0, 6 runs (95 atoms): 270 to 1,296 s each on 16 vCPUs (AMD EPYC, Intel Xeon).", "melt and quench of the insulator on the channel with PET-MAD, 10 runs (277 atoms): 631 to 1,499 s each on 16 vCPUs (AMD EPYC, Intel Xeon).", "r²SCAN relaxation of the stack in our DFT code, 10 runs (367 atoms): 389 to 1,281 s each on 16 vCPUs (AMD EPYC, Intel Xeon)."]}